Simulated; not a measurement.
{"formula": "Ba2ErRuO6", "space_group": "Fm-3m", "property": "dielectric response", "method": {"name": "r²SCAN finite displacements for the vibrations and the Born charges, by forces and Berry phases, and HSE06 perturbation theory for the electronic permittivity, at 0 K, in its magnetic order and averaged over that order's domains", "program": "our DFT code", "known_error": "In our tests of this method on magnetic insulators in which HSE06 gave a value, most of them with a U, the electronic permittivity was typically 5% from the measured one (12 crystals, whose mean errors reached 10%), and the static one typically 7% (15, many measured at room temperature, whose mean errors reached 21%), but no tested crystal had 4f in the core or had a moment on a 4d or 5d metal."}, "notes": ["Perturbation theory here doesn't take r²SCAN with spin, so the electronic permittivity is HSE06's, on the same structure.", "The indices and the reflectance, at normal incidence, hold well below the gap and above the vibrations, and the polarisability is by Clausius and Mossotti's relation.", "Tensors have x along a and y in the plane of a and b, and a Born tensor is that of the atom at its site's listed position, with a row for each direction of the field.", "The listed frequencies are harmonic, at Γ and transverse, with each degenerate set given once. Stability away from Γ wasn't calculated.", "The remaining notes are on the crystal's structure and ground state.", "Er is calculated as trivalent, with its 4f electrons held in the core, so their moment and levels are left out. Its PAW file is pslibrary's, regenerated with an added f projector that was set by agreement with VASP.", "r²SCAN can choose the wrong magnetic order, or give one to a crystal that really has none."], "caution": "Some of these results are doubtful; see the notes after them.", "values": {"static_permittivity": 24.7, "electronic_permittivity": 5.03, "ionic_permittivity": 19.7, "refractive_index": 2.24, "principal_refractive_indices": [2.242, 2.242, 2.242], "birefringence": 0.0, "reflectance_below_the_gap": 0.147, "electronic_polarisability_Å3_per_formula_unit": 19.6, "static_permittivity_tensor": [[24.7, 0, 0], [0, 24.7, 0], [0, 0, 24.7]], "electronic_permittivity_tensor": [[5.03, 0, 0], [0, 5.03, 0], [0, 0, 5.03]], "born_charges_e": [{"site": "Ba", "mean": 2.73}, {"site": "Er", "mean": 5.51}, {"site": "Ru", "mean": 5.9}, {"site": "O", "mean": -2.81, "tensor": [[-4.8, 0, 0], [0, -1.82, 0], [0, 0, -1.82]]}], "infrared_active_frequencies_cm-1": [114, 192, 350, 536], "permittivity_that_each_adds": [5.37, 9.03, 2.56, 2.7], "other_optical_frequencies_cm-1": [86, 107, 262, 370, 564, 775], "highest_polar_longitudinal_frequency_cm-1": 718}, "structure": {"cell": {"a": 8.313}, "sites": [["Ba", "8c", 0.25, 0.25, 0.25], ["Er", "4a", 0, 0, 0], ["Ru", "4b", 0.5, 0.5, 0.5], ["O", "24e", 0.2645, 0, 0]], "relaxed_in": "r²SCAN", "starting_structure": "a calculated one from the Materials Project"}, "ground_state": {"method": "r²SCAN", "program": "our DFT code", "energy_above_hull_meV_per_atom": 0, "magnetic_order_without_4f_moments": "antiferromagnetic"}, "notes_on_the_results": {"notes": ["Of the 19.7 that the ions add to the mean permittivity, 9.03 comes from the vibration at 192 cm⁻¹ (kinetic energy 53% Er, 35% O and 12% Ru), 5.37 from that at 114 cm⁻¹ (57% Ba, 19% Er, 13% O and 11% Ru) and 2.70 from that at 536 cm⁻¹ (93% O). The polar vibrations' mean frequency, weighted by what each adds and taken over inverse squares, is 169 cm⁻¹.", "The lowest optical vibration's kinetic energy is 100% O, and the highest one's 100% O.", "Where the gap without exact exchange is narrow or closed, as it is here, HSE06's electronic permittivity can be far off.", "Whether it has a gap depends on its magnetic state, since it is a metal in at least one other that was tried.", "The structure's symmetry forbids piezoelectricity.", "For comparison, the crystal was relaxed again and calculated wholly in PBEsol, with a U of 3.5 eV on Ru. Its volume there is 1.9% smaller. Its gap on the k-mesh is then 0.95 eV. That gives a mean electronic permittivity of 6.26 and a static one of 27.2, with the lowest vibration at 52 cm⁻¹. That relaxation, and any run in PBEsol with phonons or Berry phases, count in this record's times, but not in its values.", "The remaining notes are on the crystal's structure and ground state.", "Without a U, the gap in r²SCAN of a compound with moments on an open d shell can be several times too narrow.", "The ground state leaves out spin–orbit coupling, which is strong on Ru, and can change or remove the moments, and with them the order and any gap."]}, "run_times": {"this_property": ["Our DFT code, r²SCAN finite-difference Γ-point phonons with their ground state (20 atoms, 96 k-points, spin-polarised): 7.7 min on 16 vCPUs (AMD EPYC).", "Our DFT code, r²SCAN single point with Berry-phase polarisation, 13 runs (20 atoms, 245 k-points, spin-polarised): 13 to 68 s each on 16 vCPUs (AMD EPYC), summing to 6.4 min.", "Our DFT code, HSE06 single point (20 atoms, 36 k-points, spin-polarised): 3.1 min on 16 vCPUs (AMD EPYC).", "Our DFT code, HSE06 DFPT permittivity and Born charges with their ground state (20 atoms, 36 k-points, 144-point k-mesh for the field's response in a reduced basis, 2×2×2 k-mesh for the exact exchange in that response, spin-polarised): 71 min on 32 vCPUs (AMD EPYC).", "Our DFT code, PBEsol+U single point, 2 runs (20 atoms, spin-polarised): 12 s (36 k-points) and 27 s (150 k-points) on 4 vCPUs (AMD EPYC).", "Our DFT code, PBEsol+U single point (20 atoms, 256 k-points, spin-polarised): 15 s on 16 vCPUs (AMD EPYC).", "Our DFT code, PBEsol+U relaxation (20 atoms, 64 k-points, spin-polarised, 6 steps): 33 s on 16 vCPUs (AMD EPYC).", "Our DFT code, PBEsol+U single point with band energies (20 atoms, 150 k-points, bands at 68 k-points, spin-polarised): 18 s on 16 vCPUs (AMD EPYC).", "Our DFT code, PBEsol+U single point with band energies (20 atoms, 150 k-points, bands at 12 k-points, spin-polarised): 34 s on 4 vCPUs (AMD EPYC).", "Our DFT code, PBEsol+U DFPT Γ-point phonons, permittivity and Born charges with their ground state (20 atoms, 96 k-points, 384-point k-mesh for the field's response in a reduced basis, spin-polarised): 15 min on 16 vCPUs (AMD EPYC).", "Together these used 47 vCPU-hours."]}}